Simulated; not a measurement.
{"step": "TiNBr* → TiBr* + N*", "face": "TiN(100)", "about": "Part of a network of reactions for the thermal atomic layer deposition of TiN on itself. The slab was cut from the crystal at rev-vdW-DF2's lattice (a = 4.230 Å), and is 6.4 Å thick, with its lowest 50% of atoms held and N and Ti outermost. In rev-vdW-DF2 it had the lowest surface energy of 6 endings with the film's own formula, of 6 low-index faces that aren't polar, each in its smallest cell. In rev-vdW-DF2's tests of this slab with Cl, CO and an adatom, a finer k-mesh than the energies' moved an energy of adsorption by up to 0.03 eV (1.4%), a wider cell (where the site was the same) by 0.010 eV (0.5%), and more held layers by 0.12 eV (6.2%), where the percentages are of those energies' mean size. Its low work function can bring the program's warning of density in the vacuum, but 7.5 Å more vacuum moved the energies of NH₃, NH₂ and Br by under 0.001 eV (0.1% of their binding). Vibrations are taken on a rigid slab, so by the reduced mass the stretch of a bond to one of its N, other than H's, can be a quarter or more too low.", "method": "Plane-wave PAW DFT in our DFT code. rev-vdW-DF2 made the structures and vibrations, from starts that learned potentials proposed, and r²SCAN+rVV10, optB88-vdW and RPBE are single points on those structures. optB88-vdW is close kin to rev-vdW-DF2, so their agreement shows little, and RPBE has no dispersion, so it binds large fragments too weakly. A star marks what is adsorbed. Each fragment is alone in its cell on a clean face, where a film that grows is crowded and rough. Energies are electronic, with no zero-point energy unless they say so. The slab is Ti48N48, with its lowest 48 atoms held, in a cell of 1.07 nm² by 22.5 Å, with a dipole correction. Its k-mesh is 2×2 shifted for structures and 3×3 for energies, which are extrapolated from a Gaussian smearing of 0.2 eV. Each energy had a search for lower electronic states. rev-vdW-DF2's also tested for a magnet, and the other methods have spin only where it found one. Wavenumbers are with the slab held still, so by the reduced mass the stretch of a bond to one of its atoms is too low, by up to about half where that atom is much the lighter. Reactants and products are each at their lowest found, and apart, from runs that aren't among those timed here. Atoms count as bonded within 1.22 times the sum of their covalent radii plus 0.1 Å, and hollows of different stacking aren't told apart.", "search": "The learned potential PET-MAD began 18 scans and 40 guesses with the bonds half made, and refined the lowest, which it also tried at 24 other places. Another learned potential climbed from 32 copies of the lowest tops. DFT tried 3 of the lowest paths, and a lower one may exist. Moves between sites and conformers are taken to be faster than the step. One calculator jumped between all these structures, which is the likely cause of any warning on its trajectory's energy.", "known_errors": ["Against 15 barriers of small molecules on Ru, Rh, Ir and NiAl, derived from measurements (three are those of functionals that match molecular beams, one of them RPBE), the mean absolute error was 0.41 eV (46% of the mean size) in rev-vdW-DF2, 0.50 (55%) in r²SCAN+rVV10, 0.35 (39%) in optB88-vdW and 0.16 (18%) in RPBE. On average rev-vdW-DF2 put the 7 from the gas 0.56 eV (77%) too low, the 5 splittings on the surface 0.29 eV (31%) too low and the 3 recombinations 0.28 eV (22%) too high. In rev-vdW-DF2, 29 differences between them of over 0.2 eV (0.87 on average) were 58% off, and 86% had the right sign. So rev-vdW-DF2 missed our pass mark (0.2 eV and 25%, with differences under 50% off and 85% right in sign). RPBE met it. Trends between faces are barely tested. No measured case had a halogen, a precursor or a large ligand, or was on Mo or a silicide.", "In all 26 whole reactions that were checked against tabulated enthalpies (of metal halides, carbonyls and RuO₄), all four methods put the way from the gaseous precursor to the film too far uphill, by a mean 1.6 to 1.9 eV a molecule (47% to 57% of the mean size). Their spread doesn't show this error, and how it's shared among the steps is unknown.", "A random 162 steps were searched again on PET-MAD alone, about three times as hard and from another seed. In rev-vdW-DF2 its top was over 0.1 eV lower (about 14% of a typical barrier) in 24, and that much higher in 11. Only 10 of the lower ones were converged saddles that lead to the products, and those were at most 0.5 eV lower.", "As a test of the program alone, VASP made r²SCAN+rVV10 single points on the same structures for 1099 steps of smaller fragments without spin. Its barriers differed from our DFT code's by a mean 0.004 eV (0.6% of their mean size), and by at most 0.03."], "outcome": "The top is a saddle that was converged on DFT's forces, with a negative curvature along its mode. DFT relaxations from its two sides gave the structures before and after it. Those could stop at 0.05 eV/Å, so either may be a shelf and no true minimum.", "top_above_the_reactants_eV": {"rev-vdW-DF2": 3.09, "r²SCAN+rVV10": 3.3, "optB88-vdW": 3.19, "RPBE": 3.29, "range": "0.21 eV, 7% of their mean size (0.21 eV without RPBE)"}, "reaction_energy_eV": {"rev-vdW-DF2": 2.96, "r²SCAN+rVV10": 3.13, "optB88-vdW": 3.05, "RPBE": 3.11, "range": "0.17 eV, 6% of their mean size (0.17 eV without RPBE)", "signs": "agree"}, "rates": {"about": "By transition-state theory, at kT/h over the highest in free energy of the top and the two sides, with no tunnelling, diffusion or count of equivalent paths. Where two fragments meet, a constant is per site, and is to be multiplied by both coverages. The adsorbate's atoms vibrate harmonically on a rigid slab, with imaginary modes and those under 50 cm⁻¹ raised to that, which understates the entropy of what is loosely bound.", "°C": [200, 300, 400], "forward": {"rev-vdW-DF2_zero_point_change_to_the_top_eV": -0.01, "rev-vdW-DF2_prefactor_over_the_top_at_300_°C_per_s": "1.5e+12", "log10_rate_constant_per_s": {"rev-vdW-DF2": [-20.6, -14.9, -10.9], "r²SCAN+rVV10": [-22.9, -16.8, -12.5], "optB88-vdW": [-21.7, -15.8, -11.6], "RPBE": [-22.7, -16.6, -12.4], "range": [2.3, 1.9, 1.6], "range_without_RPBE": [2.3, 1.9, 1.6]}}, "backward": {"rev-vdW-DF2_zero_point_change_to_the_top_eV": 0.0, "rev-vdW-DF2_prefactor_over_the_top_at_300_°C_per_s": "1.2e+12", "log10_rate_constant_per_s": {"rev-vdW-DF2": [10.7, 11.0, 11.1], "r²SCAN+rVV10": [10.3, 10.6, 10.8], "optB88-vdW": [10.6, 10.9, 11.1], "RPBE": [10.2, 10.5, 10.8], "range": [0.5, 0.5, 0.3], "range_without_RPBE": [0.4, 0.4, 0.3]}}}, "in_rev-vdW-DF2": {"apart": {"TiNBr*": "Ti to 1 N and 4 Ti; Br to 1 Ti; N to 1 Ti", "TiBr*": "Ti to 1 N and 4 Ti; Br to 1 Ti", "N*": "N to 1 N and 2 Ti"}, "along_the_path": {"before": {"eV_against_the_top_on_the_structures_mesh": -1.01, "parting_Ti1–N3_Å": 2.0, "bonded": "Ti to 2 N and 2 Ti; N to 1 N and 2 Ti"}, "top": {"eV_against_the_top_on_the_structures_mesh": 0.0, "parting_Ti1–N3_Å": 3.59, "bonded": "Ti to 1 N and 4 Ti; Br to 1 Ti; N to 1 N and 2 Ti"}, "after": {"eV_against_the_top_on_the_structures_mesh": -0.02, "parting_Ti1–N3_Å": 3.86, "bonded": "Ti to 1 N and 4 Ti; Br to 1 Ti; N to 1 N and 2 Ti"}}, "at_the_top": {"bonds_to_the_slab_Å": {"Ti1–N(s)": [1.86], "Ti1–Ti(s)": [2.74, 2.88, 3.0, 3.15], "Br2–Ti(s)": [2.86], "N3–N(s)": [1.4], "N3–Ti(s)": [2.01, 2.02]}, "own_bonds_Å": {"Ti1–Br2": 2.48}, "bader_charge_e": -0.51, "bader_charges_e": {"Ti1": 0.93, "Br2": -0.67, "N3": -0.77}, "work_function_eV": {"clean": 3.17, "with_it": 3.78}, "d_band_centre_of_the_bonded_atoms_when_clean_eV": 0.79, "moment_of_the_cell_μB": 1.23, "largest_move_of_a_slab_atom_Å": 0.19, "wavenumbers_cm-1": "7 44 73 119 242 334 409 423 675", "structure_Å": "Ti1 0.00 0.00 1.82; Br2 -0.81 2.13 2.80; N3 2.87 -2.06 1.13; Ti(s) 1.84 0.63 -0.12; Ti(s) -2.47 -0.36 -0.11; Ti(s) -0.02 -2.13 -0.12; Ti(s) -0.77 2.21 -0.06; N(s) -0.32 0.07 -0.02; Ti(s) 4.27 -1.21 -0.04; Ti(s) 2.62 -3.67 -0.05; N(s) 2.05 -1.52 0.13"}}, "doubts": ["Some of these results are doubtful; see the notes after them."], "notes_on_the_results": {"doubts": ["On a rigid slab the saddle has no imaginary mode, so its lowest one is left out of the rates."]}, "run_times": ["a search for a fragment's poses with the learned potential PET-MAD (99 atoms): 267 s on 16 vCPUs (AMD EPYC).", "a search for a step's saddles with the learned potential PET-MAD (99 atoms): 1,434 s on 16 vCPUs (AMD EPYC).", "rev-vdW-DF2 search for a saddle and its ends in our DFT code, with the learned potential PET-MAD choosing the steps, 2 runs (99 atoms): 1,358 to 7,554 s each on 16 vCPUs (AMD EPYC, Intel Xeon).", "rev-vdW-DF2 relaxation of a slab in our DFT code (96 atoms): 72 s on 16 vCPUs (Intel Xeon).", "rev-vdW-DF2 single point on a slab in our DFT code, with a search for lower electronic states, 3 runs (96 to 99 atoms): 50 to 366 s each on 16 vCPUs (AMD EPYC, Intel Xeon).", "r²SCAN+rVV10 single point on a slab in our DFT code, with a search for lower electronic states, 2 runs (96 to 99 atoms): 131 to 412 s each on 16 vCPUs (AMD EPYC).", "optB88-vdW single point on a slab in our DFT code, with a search for lower electronic states, 2 runs (96 to 99 atoms): 105 to 224 s each on 16 vCPUs (AMD EPYC, Intel Xeon).", "RPBE single point on a slab in our DFT code, with a search for lower electronic states, 2 runs (96 to 99 atoms): 47 to 512 s each on 16 vCPUs (Intel Xeon).", "searches for saddles and their ends with a learned potential, and not DFT (99 atoms): 23 s on one shared H100.", "rev-vdW-DF2 force constants of an adsorbate by finite differences in our DFT code (99 atoms): 357 s on 16 vCPUs (AMD EPYC)."]}